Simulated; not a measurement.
{"formula": "SnAs4Te7", "space_group": "P-3m1", "property": "Seebeck coefficient against doping and temperature", "of": {"carriers": "holes"}, "method": {"name": "Boltzmann equation at a constant relaxation time, on HSE06's bands with spin–orbit coupling, as our own script fitted them to its levels and r²SCAN's", "program": "The DFT code and BoltzTraP2 26.3.1", "known_error": "In our tests on five undoped semimetals at 300 K, it had the wrong sign in two, and missed the measured coefficients by 8 to 79 μV/K, while it gave another, Fe₂VAl, a false gap of about 1 eV. In later tests with the DFT code on ScAs and WSi₂, whose bands overlap by over 1 eV, it had the right signs, and missed their small coefficients by up to 7 μV/K. In our tests on 16 doped crystals with gaps under 1 eV in r²SCAN, it missed 66 measured coefficients by 20 μV/K in the median, and nine in ten by under 70. Our checks add no k-points between the lines that a note describes, so a value can occasionally be off by several times what they show, above all where many bands cross near an edge, as in a supercell."}, "notes": ["Each mass is that of one parabolic band with as many holes and the same conductivity or Seebeck coefficient. Those are of the holes alone, and count the undoped crystal's own among them. The Seebeck mass is null where no such band was found.", "The values without an axis are for grains of all orientations side by side.", "While one sign of carrier conducts, the coefficient depends on how the relaxation time changes with energy, and not on its length. The second set of values has scattering in proportion to the density of states, which in doped crystals missed measurements by more, nearly always falling short, and sometimes had the wrong sign.", "The highest power factor is sought among the dopings of 10¹⁷ to 10²¹ per cm³ that give the coefficient the carriers' own sign, and leave the Fermi level within 0.5 eV of the gap.", "Doping only moves the Fermi level in the static crystal's bands, which is crude at 10²¹ per cm³. Phonon drag and polarons are left out, and whether the crystal can be so doped or so heated isn't calculated.", "The remaining notes are on the crystal's structure and ground state.", "With spin–orbit coupling a gap in r²SCAN+rVV10 is usually too narrow, so it needn't be nearer the real one than the gap without."], "caution": "Some of these results are doubtful; see the notes after them.", "values": {"net_doping_per_cm3": [1e+18, 1e+19, 1e+20, 1e+21], "seebeck_coefficient_microvolt_per_K": {"300 K": [269, 320, 144, 0], "600 K": [44, 154, 193, 21], "900 K": [4, 35, 168, null]}, "seebeck_coefficient_with_scattering_by_density_of_states_microvolt_per_K": {"300 K": [-170, 180, 88, 12], "600 K": [-127, -120, 87, 23], "900 K": [-78, -78, -15, 30]}, "seebeck_coefficient_by_axis_microvolt_per_K": {"a": {"300 K": [209, 327, 147, 2], "600 K": [1, 113, 191, 26], "900 K": [-26, 3, 156, 57]}, "c": {"300 K": [471, 304, 136, -7], "600 K": [317, 326, 198, null], "900 K": [null, 187, 207, null]}}, "conductivity_over_relaxation_time_1e18_per_ohm_m_s": {"300 K": [0.18, 1.0, 8.8, 33], "600 K": [1.4, 1.5, 6.6, 30], "900 K": [3.6, 3.6, 6.1, 28]}, "conductivity_over_relaxation_time_by_axis_1e18_per_ohm_m_s": {"a": {"300 K": [0.21, 1.1, 9.7, 35], "600 K": [1.8, 1.9, 7.3, 33], "900 K": [4.5, 4.5, 6.9, 31]}, "c": {"300 K": [0.12, 0.93, 7.0, 28], "600 K": [0.57, 0.9, 5.3, 24], "900 K": [1.7, 1.9, 4.5, null]}}, "undoped_seebeck_coefficient_microvolt_per_K": {"300 K": 14, "600 K": 30, "900 K": 0}, "undoped_seebeck_coefficient_with_scattering_by_density_of_states_microvolt_per_K": {"300 K": -246, "600 K": -126, "900 K": -78}, "undoped_seebeck_coefficient_by_axis_microvolt_per_K": {"a": {"300 K": -57, "600 K": -12, "900 K": -30}, "c": {"300 K": 520, "600 K": 312, "900 K": null}}, "undoped_conductivity_over_relaxation_time_1e18_per_ohm_m_s": {"300 K": 0.16, "600 K": 1.4, "900 K": 3.6}, "undoped_conductivity_over_relaxation_time_by_axis_1e18_per_ohm_m_s": {"a": {"300 K": 0.21, "600 K": 1.8, "900 K": 4.5}, "c": {"300 K": 0.058, "600 K": 0.54, "900 K": 1.7}}, "undoped_carriers_of_each_sign_per_cm3": {"300 K": 5.9e+17, "600 K": 8.2e+18, "900 K": 3e+19}, "fermi_level_below_the_valence_band_top_eV": {"300 K": [-0.08, -0.02, 0.05, 0.23], "600 K": [-0.13, -0.1, 0.01, 0.23], "900 K": [-0.15, -0.14, -0.04, 0.22]}, "conductivity_mass_in_electron_masses": {"300 K": [0.27, 0.27, 0.32, 0.86], "600 K": [0.39, 0.4, 0.43, 0.93], "900 K": [0.53, 0.53, 0.56, 1.0]}, "seebeck_mass_in_electron_masses": {"300 K": [1.2, 1.2, 1.2, null], "600 K": [1.1, 1.1, 1.0, 0.35], "900 K": [0.95, 0.95, 0.92, null]}, "highest_power_factor_over_relaxation_time_1e10_W_per_m_K2_s": {"300 K": 19, "600 K": 25, "900 K": null}, "doping_at_that_power_factor_per_cm3": {"300 K": 7e+19, "600 K": 1e+20, "900 K": null}, "seebeck_coefficient_at_that_power_factor_microvolt_per_K": {"300 K": 170, "600 K": 171, "900 K": null}, "gap_of_these_bands_eV": 0.14}, "structure": {"cell": {"a": 4.117, "c": 23.395}, "sites": [["Sn", "1a", 0, 0, 0], ["As", "2d", "1/3", "2/3", 0.1635], ["As", "2d", "1/3", "2/3", 0.4225], ["Te", "1b", 0, 0, 0.5], ["Te", "2c", 0, 0, 0.229], ["Te", "2d", "1/3", "2/3", 0.6445], ["Te", "2d", "1/3", "2/3", 0.9154]], "relaxed_in": "r²SCAN+rVV10", "starting_structure": "a calculated one from the Open Quantum Materials Database"}, "ground_state": {"method": "r²SCAN+rVV10", "program": "dft", "energy_above_hull_meV_per_atom": 27, "magnetic_order": "none"}, "notes_on_the_results": {"notes": ["The bands are r²SCAN's, corrected by a fit to HSE06's own levels at 34 k-points. Near the edges the fit misses a point that is left out of it by about 6 meV, on average.", "The bands have a gap of 0.14 eV, against a gap of 0.04 eV in r²SCAN with spin–orbit coupling. A narrow gap or an overlap can change much with the method, and these results with it. HSE06 was made self-consistent on a thin k-mesh, which can widen a narrow gap by about 0.05 eV.", "The sums count the calculated bands' states within 1.2 eV of the band edges, with BoltzTraP2's limit on the Fermi function's argument (fd._FD_XMAX) set to 60. For the second set, our script finds the mean squared velocity at each energy in bins of 0.005 meV, on up to eight randomly shifted k-meshes.", "BoltzTraP2 interpolated the bands from 1,267 k-points that symmetry leaves distinct, and misses further points near the edges by about 1 meV. The crystal's lattice planes lie up to 23.4 Å apart, so each k-point near a band edge was put on a line of 16 across the zone, at right angles to those planes. As a check, the sums were repeated with lines of half as many, and with a Fourier series that is smoother from one line to the next, and on a coarser mesh of the interpolated bands, each time with other random shifts. That changes the given tables of Seebeck coefficients and conductivities by 5% or less, with a coefficient's size taken as at least 86 μV/K and at most 500. Any that it changes by over 5%, or doesn't give, is null, as is an axis's coefficient wherever its conductivity is. So is any mass or power factor that rests on one, or itself changes by over 10%, or whose best doping isn't settled.", "The undoped crystal's own electrons and holes change the coefficient by 10 μV/K or more up to 10¹⁸ per cm³ at 300 K, up to 10¹⁹ at 600 K and up to 10²⁰ at 900 K, and the second set's often at heavier doping and lower temperature too. Those values hang on the gap, and on giving electrons and holes the same relaxation time.", "The undoped values hang on the gap, and the coefficient above all on the assumption that electrons and holes have the same relaxation time. At 300 and 600 K the two sets disagree even in its sign, so the bands alone don't settle it.", "The remaining notes are on the crystal's structure and ground state.", "In r²SCAN+rVV10, a gap as narrow as this crystal's is often half the real one, or less."]}, "run_times": {"this_property": ["r²SCAN single point, 2 runs (12 atoms): 8 s (36 k-points) and 12 s (144 k-points) on 4 vCPUs (AMD EPYC).", "r²SCAN single point with band energies, 4 runs (12 atoms, 144 k-points): from 13 s (bands at 77 k-points) to 16 s (bands at 52 k-points) on 16 vCPUs (AMD EPYC), summing to 58 s.", "r²SCAN single point with band energies (12 atoms, 144 k-points, bands at 19 k-points): 15 s on 4 vCPUs (AMD EPYC).", "r²SCAN+SOC single point with band energies, 8 runs (12 atoms, 98 k-points): from 18 s (bands at 7 k-points) to 67 s (bands at 79 k-points) on 16 vCPUs (Intel Xeon), summing to 5.6 min.", "Gaussian-process model of a hybrid's correction to the bands, 3 runs: 1 to 2 s each on 4 vCPUs (AMD EPYC), summing to 4 s.", "HSE06+SOC single point with band energies, 4 runs (12 atoms, 16 k-points, light settings): from 79 s to 3.0 min (both of those: bands at 9 k-points) on 32 vCPUs, summing to 10 min.", "r²SCAN+SOC single point with band energies, 14 runs (12 atoms, 98 k-points, bands at 75 k-points): 38 s to 2.1 min each on 16 vCPUs (Intel Xeon), summing to 19 min.", "BoltzTraP2, band interpolation and Boltzmann transport, 4 runs (12 atoms, 13 bands): from 27 s (639 irreducible k-points) to 76 s (1,267 irreducible k-points) on 4 vCPUs (AMD EPYC), summing to 3.9 min.", "Together these used 13 vCPU-hours."]}}